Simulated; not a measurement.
{"formula": "CaGa2O4", "space_group": "Pna2_1", "property": "vacancy", "of": {"defect": "Ga vacancy", "site": ["Ga", "4a", 0.094, 0.6853, 0.6717], "charge": 0}, "method": {"name": "r²SCAN supercell, relaxed in a fixed cell", "program": "dft", "known_error": "In 25 pure metals the vacancy's energy was 0.3 eV from the measured one on average and up to 1.1 eV off, and five vacancies other than O's in compounds with a gap were 0.2 to 1.1 eV too low; no alloy or metallic compound was checked, and of magnetic compounds only two oxides, whose O vacancies were 0.3 and 0.9 eV too high."}, "notes": ["It is in a supercell of 112 atoms that repeats every 12.0 Å.", "In the compound the chemical potential of Ga is at most its element's, and wherever it is lower, the vacancy costs less by as much.", "Only the neutral defect was calculated, though in a crystal with a gap a charged one may cost less.", "An element's sites are numbered in the order in which the structure lists them.", "The remaining notes are on the crystal's structure and ground state.", "The gap in r²SCAN is typically 20 to 30% too narrow, by our tests."], "values": {"formation_energy_with_its_atom_put_in_its_element_eV": 8.22, "the_same_with_no_atom_moved_eV": 10.42, "element_as": "α-Ga (space group Cmce)", "change_of_net_moment_muB": 1.0}, "structure": {"cell": {"a": 10.329, "b": 7.727, "c": 9.133}, "sites": [["Ca", "4a", 0.1144, 0.0027, 0], ["Ca", "4a", 0.1796, 0.4933, 0.0482], ["Ga", "4a", 0.094, 0.6853, 0.6717], ["Ga", "4a", 0.1166, 0.2838, 0.6729], ["Ga", "4a", 0.129, 0.6917, 0.3448], ["Ga", "4a", 0.1517, 0.2399, 0.3458], ["O", "4a", 0.0314, 0.4764, 0.6081], ["O", "4a", 0.0423, 0.2404, 0.8529], ["O", "4a", 0.047, 0.1729, 0.1944], ["O", "4a", 0.0921, 0.1338, 0.5157], ["O", "4a", 0.1798, 0.6578, 0.8443], ["O", "4a", 0.1974, 0.4706, 0.3193], ["O", "4a", 0.2058, 0.7455, 0.5223], ["O", "4a", 0.2037, 0.7946, 0.1789]], "relaxed_in": "r²SCAN", "starting_structure": "a measured one from the Crystallography Open Database"}, "ground_state": {"method": "r²SCAN", "program": "dft", "energy_above_hull_meV_per_atom": 0, "magnetic_order": "none"}, "notes_on_the_results": {"notes": ["Of the sites that DFT relaxed, the cheapest is Ga1.", "Relaxing moves the nearest atoms: 4 O by between 0.40 Å inwards and 0.25 Å outwards. That counts only the distance from the site, and the whole move is up to 2.49 Å. The distances that shorten by 0.4 Å or more, to under 3.6 Å, are 1 Ca–O from 4.41 to 2.34 Å, 1 Ga–O from 3.35 to 1.86 Å, 1 Ca–O from 4.03 to 2.43 Å, 1 O–O from 2.94 to 1.35 Å, 1 Ca–O from 3.00 to 2.52 Å, 1 Ca–Ga from 3.85 to 3.28 Å and 21 more, which may include new bonds. Further out, 1 Ca, 1 Ga and 2 O move by 0.7 to 1.6 Å.", "The crystal's gap in r²SCAN is 3.77 eV, and the vacancy leaves 5.0 electrons in it, about 0.6 eV above the valence band (from 0.4 to 0.9 eV in this cell), and 1.0 empty states in it, about 2.2 eV above the valence band. Further filled levels lie up to about 0.3 eV above the valence band.", "A learned potential (PET-OMat) gave DFT its first guesses. It also pushed the atoms around this vacancy to look for other minima, and the lowest that it reached in that way led DFT to the form that counts. Such a search can miss a still lower one. 12 further starting structures for DFT, on three of the sites, had a new bond between two of the vacancy's anions. Those gave no clearly lower form. Also relaxed: Ga2 from a starting structure with bonded anions, 0.38 eV higher (its largest move is O's 1.79 Å, its shortest new contact is O–O at 1.34 Å and its highest filled level lies about 1.0 eV above the valence band); Ga1 from its first guess, 0.48 eV higher (its largest move is Ga's 1.04 Å, its shortest new contact is O–O at 1.49 Å and its highest filled level lies about 0.6 eV above the valence band); Ga4 from a starting structure with bonded anions, 0.49 eV higher (its largest move is O's 1.67 Å, its shortest new contact is O–O at 1.33 Å and its highest filled level lies about 0.9 eV above the valence band); Ga1 from the undistorted crystal, 0.63 eV higher; Ga2 from its first guess, 0.67 eV higher; Ga4 from its first guess, 0.71 eV higher; Ga4 from a starting structure with bonded anions, 0.85 eV higher; Ga4 from a starting structure with bonded anions, 0.91 eV higher; Ga2 from a starting structure with bonded anions, 0.92 eV higher; Ga3 from a pushed guess, 0.93 eV higher; Ga1 from a starting structure with bonded anions, 1.13 eV higher; Ga3 from its first guess, 1.36 eV higher; and 1 more."]}, "run_times": {"this_property": ["The learned potential PET-OMat, relaxations of a supercell with a vacancy (111 atoms, 4 defect positions): 3.8 min on 16 vCPUs (AMD EPYC).", "r²SCAN relaxation in a fixed cell, 49 runs (4 k-points): from 49 s (111 atoms, 7 steps) to 5.8 min (111 atoms, spin-polarised, 19 steps) on 16 vCPUs (AMD EPYC), summing to 1.7 h.", "r²SCAN single point, 54 runs: from 28 s (56 atoms, 32 k-points) to 2.8 min (111 atoms, 16 k-points, spin-polarised) on 16 vCPUs (AMD EPYC), summing to 60 min.", "r²SCAN single point (56 atoms, 8 k-points): 35 s on 4 vCPUs (AMD EPYC).", "Together these used 44 vCPU-hours.", "Its runs, timed or not, include those on the perfect crystal, but not any shared ones behind its element's energy."]}}